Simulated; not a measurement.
{"title": "Selective deposition: a molecule's loss from a full layer of EtOH [ethanol] on amorphous WO₃ with 4.1 OH per nm² (a model of tungsten's native oxide), by H₂O [water]", "notation": "A star marks what is bound to the surface. Where an atom or a bond is called the face's, it may be the layer's.", "scope": "Only a few sorts of loss were searched, and “the by-product” is whatever leaves the layer. No other isomer of what leaves was searched.", "series": [{"series": "Selective deposition: a molecule's loss from a layer of EtOH [ethanol] on each surface, by H₂O [water]", "what_changes": "the surface"}, {"series": "Selective deposition: a molecule's loss from a layer of each inhibitor on amorphous WO₃ with 4.1 OH per nm² (a model of tungsten's native oxide), by H₂O [water]", "what_changes": "the inhibitor"}, {"series": "Selective deposition: a molecule's loss from a layer of EtOH [ethanol] on amorphous WO₃ with 4.1 OH per nm² (a model of tungsten's native oxide), by each co-reactant", "what_changes": "the co-reactant"}], "method": {"slab": "The slab is a free film of fixed area, which a learned potential quenched from the melt, gave three split water molecules on top, and annealed. r²SCAN+rVV10 then relaxed it, and found no lower form in three anneals of 2 ps from 700 K. Its lower part is held, and its back is bare. It carries a layer of C₂H₅O from EtOH, held by O–W bonds, in place of some of the face's OH (EtOH + OH* → C₂H₅O* + H₂O), with 5 in the cell, or 3.4 per nm². Learned potentials proposed that packing, and it's full by our own criterion. For each sort of loss up to three molecules were tried, from the half that the potential finds better held (or the nearest pairs, for a disulfide), and the easiest is given. A weaker one may go sooner, and the last ones later. For this record DFT relaxed all but the 41 held atoms of the slab's 135 (W₂₄C₁₀H₂₆O₇₅), in a periodic cell of 13.00 by 13.00 Å at 120° (1.46 nm²) that is 30 Å high.", "dft": "Plane-wave PAW DFT, with a cutoff of 540 eV (around which the plane waves fade out), the Γ point alone, Gaussian smearing of 0.01 eV and a dipole correction. Each gas is one molecule in a box, at the same cutoff. Structures were converged on r²SCAN+rVV10's own forces, to 0.03 eV/Å unless a doubt says otherwise, by our optimiser, in which a learned potential only chooses the next point. Each energy is then a single point with a search for lower electronic states, magnetic ones included. The values in HSE06-D3(BJ), optB88-vdW, rev-vdW-DF2 and ωB97M-V are such single points on r²SCAN+rVV10's structures, and not those methods' own minima or saddles.", "search_for_poses": "The bound state is the lowest unreacted one that the searches for reactions met, so only places near the reacting sites were tried.", "search_for_reactions": "The sorts of reaction were chosen by rule, from the molecule's groups and the face's sites. Each was searched with the potential PET-MAD (PET-MAD-S 1.6, learned from r²SCAN without spin), with D3(BJ) added, from many docked starts at a few sites of each kind, by climbing from half-made bonds and by driving them. DFT followed the likeliest paths of the likeliest sorts, going by their tops and by how firmly their products are held. A product is its own path's, and a lower one may lie at another site. A saddle has a negative curvature in DFT, and was followed down on both sides. No barrier was searched for between the gas, the bound state and a path's own start. A lower path, or another reaction altogether, may exist.", "warnings": "The optimiser's points go through the program's interface for dynamics, which can warn of a trajectory's energy whenever the search jumps to an unrelated structure. A real change of electronic state at a given structure shows against its single point, and is then listed as a doubt.", "states": "All of these are r²SCAN+rVV10's, unless a key names another method. An atom's number is its place in the cell, and a bonded neighbour is any atom within about 1.3 times the sum of the covalent radii, which at a saddle can be a mere contact. Energies count from the surface before the step, with any arriving gas far away. An imaginary wavenumber is from DFT's curvature along a direction that the optimiser's model gave, so its size is a lower limit. A slab's gap and edges are those of the whole thin slab at its k-points, surface states and underside included, so they aren't the material's own. Where a molecule has no bound empty level, its LUMO is a state of its box. The dipole is the whole cell's, and is positive where its positive end is on top. Lists of vibrations hold the other atoms still, and so can give a smaller imaginary one. Positions are those of the molecule and the atoms that hold it, with the vacuum along +z."}, "known_errors": ["This method's transition states missed our check against measurements: r²SCAN+rVV10 put 18 of 19, mostly of small molecules on silicon and metals, lower against the gas than experiments do, and was off by 0.38 eV on average (76% of their mean size, or 3.7 decades in a rate at 250 °C), and rev-vdW-DF2 by 0.30 eV (59%). A second check judged r²SCAN+rVV10's mean errors by pass marks that we fixed beforehand. Its measurements are mostly of small molecules, and its desorptions mostly of weakly bound ones, near 200 K. The 55 free-energy barriers to desorption from metals were 22% off, mostly too high, which passes, but is no better than guessing one value for all (rev-vdW-DF2 was 30% off, mostly too low, and misses). Without Au and Ag r²SCAN+rVV10's error is 32%, which would miss. The 31 on bare oxides and graphite were 18% off, which passes (rev-vdW-DF2 was 29% off, and misses). The 20 prefactors of desorption were 1.5 decades off, mostly too high, which only just passes, but is no better than guessing one value for all. The 16 free-energy barriers to a first reaction on metals were 26% off, mostly too low, which misses (rev-vdW-DF2 was 26% off, mostly too low, and misses). The 14 free-energy barriers to a layer's decomposition on metals were 51% off, mostly too high, which misses, and is no better than guessing one value for all (rev-vdW-DF2 was 50% off, and misses). The worst was four times too high, in a perfect layer that left its fragments no free site, and 3 more layers gave no value. The 10 chances that a precursor reacts at a collision were 4.2 decades off, too high in 8, which misses, and is no better than guessing one value for all (rev-vdW-DF2 was 4.0 decades off, too high in 8, and misses). About half of those references are our estimates from the dose that saturates a face, whereas the calculation is for its best site. The 12 chances that H₂ or CH₄ reacts at a collision with a metal were 1.6 decades off, too high in 12, which passes (rev-vdW-DF2 was 1.0 decades off, too high in 10, and passes). The 43 full layers' densities were 27% off, which misses. On metals the outcome was right for 42 of 43 molecules that react on heating, and 18 of 27 that leave whole, which misses. Another 5 of its slowest cases hadn't ended. No rate was checked for a precursor of Mo, Ru or Hf, on a native oxide, or for any precursor on a layer.", "Outside the rates, energies are electronic ones, extrapolated to no smearing, with no zero-point, thermal or entropy terms and no spin–orbit coupling. They hold for this slab and coverage, and the slab's size wasn't varied for this case.", "The layer is one small, perfect patch, and its neighbours' rearranging adds noise to every energy. A molecule beside a gap, a step or an earlier loss may go much sooner. One that has made further bonds to the face or to its neighbours, which this layer leaves out, may go much later.", "These are calculated steps on ideal slabs, and no forecast of whether or where a film grows, even where the methods agree. A rule that we built on such steps called 22 of 50 published cases of selective deposition rightly (44%), where always saying “no selectivity” gets 25."], "doubts": ["This is one patch of 1.5 nm² of one glass, whose sites differ from each other and from other patches'. All of its W is W(VI), where a real native oxide has lower oxides and the metal beneath it, which can take or give electrons.", "Some of these results are doubtful; see the notes after them."], "binding": {"value": {"quantity": "adsorption energy, which is negative where it binds. With its sign turned it's the barrier to desorption, if none lies in the way of adsorption", "eV": {"r²SCAN+rVV10": -0.62, "HSE06-D3(BJ)": -0.49, "optB88-vdW": -0.57, "rev-vdW-DF2": -0.51, "ωB97M-V": -0.52}, "agreement": "The slab's 5 methods with dispersion agree on the sign, and span 0.13 eV, or 21% of r²SCAN+rVV10's value."}, "held_by": "1 bond between its O and the face's W and 1 hydrogen bond between its H and the face's O", "shortest_distances_Å": {"its O to the face's W": 2.37, "its H to the face's O": 1.71}, "states": {"the surface alone": {"bonded_neighbours_Å": {"O22": "W54 1.78, W16 2.16", "W28": "O71 1.71, O60 1.78, O25 1.81, O17 1.82"}, "bader_charges_e": {"O22": -1.07, "W28": 2.98}, "gap_eV": {"r²SCAN+rVV10": 2.75, "HSE06-D3(BJ)": 3.74}, "band_edges_from_the_vacuum_eV": {"r²SCAN+rVV10": {"highest_filled": -6.83, "lowest_empty": -4.08}, "HSE06-D3(BJ)": {"highest_filled": -7.61, "lowest_empty": -3.87}}, "dipole_e_Å": 1.41}, "the free molecule": {"bonded_neighbours_Å": {"O136": "H137 0.96, H138 0.96", "H137": "O136 0.96"}, "bader_charges_e": {"O136": -1.13, "H137": 0.57}, "homo_lumo_gap_eV": {"r²SCAN+rVV10": 7.22, "HSE06-D3(BJ)": 7.97}}, "the bound molecule": {"bonded_neighbours_Å": {"O22": "W54 1.79, W16 2.20", "W28": "O71 1.71, O60 1.80, O17 1.84, O25 1.84, O136 2.37", "O136": "H138 0.97, H137 0.98, W28 2.37", "H137": "O136 0.98"}, "bader_charges_e": {"O22": -1.11, "W28": 3.01, "O136": -1.19, "H137": 0.63, "sum over the atoms from the gas": 0.04}, "gap_eV": {"r²SCAN+rVV10": 2.75, "HSE06-D3(BJ)": 3.74}, "dipole_e_Å": 1.39}}, "vibrations": {"method": "r²SCAN+rVV10, harmonic, with imaginary wavenumbers written as negative", "moving_atoms": "H2O2", "zero_point_energy_less_the_reactants_eV": 0.12, "wavenumbers_per_cm": [3767, 3444, 1641, 822, 767, 664, 412, 357, 284, 264, 215, 161]}, "positions_Å": "W16 -1.27 0.40 15.67; O17 0.20 -0.87 16.09; O22 0.42 1.80 15.56; O25 2.93 -0.60 14.51; W28 1.88 -1.50 15.72; W54 0.67 3.27 14.57; O60 1.65 -3.04 14.80; O71 2.70 -2.07 17.10; O136 2.41 0.55 16.79; H137 1.74 1.18 16.45; H138 3.25 0.85 16.44"}, "notes_on_the_binding": ["HSE06-D3(BJ)'s values are less sure, since the program warned of the surface alone and the bound molecule (dispersion reference change)."], "reactions": [{"sort": "the group's replacement by the co-reactant", "equation": "C₂H₅O* + H₂O → EtOH + OH*", "reacting_bonds": {"where_the_path's_search_began": "at a W atom bonded to six O, with its proton passed on by an OH bonded to two W, for the first molecule that was tried", "bonds_to_form": ["H95–O114", "H137–O94", "O136–W24"], "bonds_to_break": ["O136–H137", "O94–H95"], "bonds_free_to_break_or_stay": ["O114–W24"]}, "outcome": "Two saddles were found on the path. Another proposed path has a saddle 0.22 eV lower in r²SCAN+rVV10, but was passed over, as its product was poorer or its other stages higher or not found. The product has a lower form, which a learned potential found and DFT relaxed, and the way to it wasn't calculated.", "doubts": ["Some of these results are doubtful; see the notes after them."], "values": [{"quantity": "barrier, from the bound molecule to the highest saddle", "eV": {"r²SCAN+rVV10": 1.5, "HSE06-D3(BJ)": 1.76, "optB88-vdW": 1.47, "rev-vdW-DF2": 1.43, "ωB97M-V": 1.58}, "agreement": "The slab's 5 methods with dispersion span 0.33 eV, or 22% of r²SCAN+rVV10's value."}, {"quantity": "energy of the highest saddle, from the reactants apart", "eV": {"r²SCAN+rVV10": 0.88, "HSE06-D3(BJ)": 1.27, "optB88-vdW": 0.9, "rev-vdW-DF2": 0.92, "ωB97M-V": 1.06}, "agreement": "The slab's 5 methods with dispersion agree on the sign, and span 0.39 eV, or 44% of r²SCAN+rVV10's value."}, {"quantity": "reaction energy with all the products on the surface, from the reactants apart", "eV": {"r²SCAN+rVV10": 0.16, "HSE06-D3(BJ)": 0.57, "optB88-vdW": 0.25, "rev-vdW-DF2": 0.29, "ωB97M-V": 0.28}, "agreement": "The slab's 5 methods with dispersion agree on the sign, and span 0.41 eV, or 256% of r²SCAN+rVV10's value."}, {"quantity": "reaction energy with the by-product in the gas, from the reactants apart", "eV": {"r²SCAN+rVV10": 0.33, "HSE06-D3(BJ)": 0.35, "optB88-vdW": 0.44, "rev-vdW-DF2": 0.34, "ωB97M-V": 0.34}, "agreement": "The slab's 5 methods with dispersion agree on the sign, and span 0.11 eV, or 33% of r²SCAN+rVV10's value."}, {"quantity": "the same, with the product in its settled form", "eV": {"r²SCAN+rVV10": 0.12, "HSE06-D3(BJ)": 0.26, "optB88-vdW": 0.22, "rev-vdW-DF2": 0.11, "ωB97M-V": 0.2}, "agreement": "The slab's 5 methods with dispersion agree on the sign, and span 0.15 eV, or 125% of r²SCAN+rVV10's value."}, {"quantity": "desorption energy of the by-product, which includes the surface's relaxation afterwards, with no barrier searched for", "eV": {"r²SCAN+rVV10": 0.17, "HSE06-D3(BJ)": -0.23, "optB88-vdW": 0.19, "rev-vdW-DF2": 0.05, "ωB97M-V": 0.05}, "agreement": "The slab's 5 methods with dispersion disagree on the sign, and span 0.42 eV, or 247% of r²SCAN+rVV10's value."}], "notes": ["HSE06-D3(BJ)'s values are less sure, since the program warned of the surface before the step, saddle 1, saddle 2, the path's end, the adsorbed complex, the surface after the step and the settled product (dispersion reference change)."], "states": [{"state": "the path's start", "is": "a minimum", "energy_eV": -0.3, "lengths_Å": {"H95–O114": 2.8, "H137–O94": 2.0, "O136–W24": 3.89, "O136–H137": 0.97, "O94–H95": 0.99, "O114–W24": 1.83}}, {"state": "saddle 1", "is": "a saddle", "energy_eV": 0.88, "lengths_Å": {"H95–O114": 1.24, "H137–O94": 1.98, "O136–W24": 4.29, "O136–H137": 0.97, "O94–H95": 1.2, "O114–W24": 2.02}, "angles_deg": {"O94–H95–O114": 134, "W24–O114–H95": 78, "O136–H137–O94": 161, "H95–O94–H137": 90, "H137–O136–W24": 26, "O114–W24–O136": 60}, "imaginary_wavenumber_per_cm": 1247, "bonded_neighbours_Å": {"W24": "O9 1.83, O11 1.84, O57 1.88, O34 1.95, O114 2.02, O94 2.03, H95 2.15", "O94": "H95 1.20, W24 2.03, W54 2.06", "H95": "O94 1.20, O114 1.24, W24 2.15", "O114": "H95 1.24, C113 1.47, W24 2.02", "O136": "H138 0.96, H137 0.97", "H137": "O136 0.97"}, "bader_charges_e": {"W24": 3.06, "O94": -1.22, "H95": 0.63, "O114": -1.11, "O136": -1.17, "H137": 0.59}, "gap_eV": {"r²SCAN+rVV10": 2.77, "HSE06-D3(BJ)": 3.75}, "dipole_e_Å": 1.25}, {"state": "intermediate 1", "is": "a minimum", "energy_eV": -0.22, "lengths_Å": {"H95–O114": 1.01, "H137–O94": 1.9, "O136–W24": 4.18, "O136–H137": 0.97, "O94–H95": 3.09, "O114–W24": 2.12}}, {"state": "saddle 2", "is": "a saddle", "energy_eV": 0.83, "lengths_Å": {"H95–O114": 1.03, "H137–O94": 1.11, "O136–W24": 2.2, "O136–H137": 1.3, "O94–H95": 3.04, "O114–W24": 2.07}, "angles_deg": {"O94–H95–O114": 68, "W24–O114–H95": 122, "O136–H137–O94": 137, "H95–O94–H137": 90, "H137–O136–W24": 75, "O114–W24–O136": 75}, "imaginary_wavenumber_per_cm": 602, "bonded_neighbours_Å": {"W24": "O9 1.84, O11 1.88, O34 1.94, O57 1.97, O94 2.05, O114 2.07, O136 2.20", "O94": "H137 1.11, W54 2.05, W24 2.05", "H95": "O114 1.03", "O114": "H95 1.03, C113 1.47, W24 2.07", "O136": "H138 0.96, W24 2.20", "H137": "O94 1.11"}, "bader_charges_e": {"W24": 3.1, "O94": -1.16, "H95": 0.67, "O114": -1.18, "O136": -1.18, "H137": 0.62}, "gap_eV": {"r²SCAN+rVV10": 2.73, "HSE06-D3(BJ)": 3.75}, "dipole_e_Å": 1.45}, {"state": "the path's end", "is": "a minimum", "energy_eV": 0.16, "lengths_Å": {"H95–O114": 1.03, "H137–O94": 0.99, "O136–W24": 1.99, "O136–H137": 3.15, "O94–H95": 3.09, "O114–W24": 2.08}, "bonded_neighbours_Å": {"W24": "O9 1.85, O11 1.91, O34 1.96, O136 1.99, O57 2.02, O94 2.05, O114 2.08", "O94": "H137 0.99, W24 2.05, W54 2.06", "H95": "O114 1.03", "O114": "H95 1.03, C113 1.46, W24 2.08", "O136": "H138 0.96, W24 1.99", "H137": "O94 0.99"}, "bader_charges_e": {"W24": 3.13, "O94": -1.19, "H95": 0.66, "O114": -1.19, "O136": -1.11, "H137": 0.66}, "gap_eV": {"r²SCAN+rVV10": 2.64, "HSE06-D3(BJ)": 3.68}, "dipole_e_Å": 1.41}, {"state": "the surface after the step", "is": "a minimum", "lengths_Å": {"H137–O94": 0.99, "O136–W24": 1.87, "O136–H137": 2.66}, "bonded_neighbours_Å": {"W24": "O136 1.87, O11 1.87, O9 1.89, O34 1.90, O57 1.91, O94 2.05", "O94": "H137 0.99, W24 2.05, W54 2.09", "O136": "H138 0.98, W24 1.87", "H137": "O94 0.99"}, "bader_charges_e": {"W24": 3.11, "O94": -1.21, "O136": -1.09, "H137": 0.65}, "gap_eV": {"r²SCAN+rVV10": 2.73, "HSE06-D3(BJ)": 3.72}, "band_edges_from_the_vacuum_eV": {"r²SCAN+rVV10": {"highest_filled": -7.03, "lowest_empty": -4.3}, "HSE06-D3(BJ)": {"highest_filled": -7.81, "lowest_empty": -4.09}}, "dipole_e_Å": 1.23}, {"state": "the leaving gas", "is": "a molecule of C₂H₆O", "lengths_Å": {"H95–O114": 0.96}, "bonded_neighbours_Å": {"H95": "O114 0.96", "O114": "H95 0.96, C113 1.43"}, "bader_charges_e": {"H95": 0.56, "O114": -1.11}, "homo_lumo_gap_eV": {"r²SCAN+rVV10": 6.36, "HSE06-D3(BJ)": 6.98}}, {"state": "the settled product", "bonded_neighbours_Å": {"W24": "O136 1.83, O11 1.86, O57 1.90, O9 1.92, O34 1.93, O94 2.05", "O94": "H137 0.98, W24 2.05, W54 2.09", "O136": "H138 1.00, W24 1.83", "H137": "O94 0.98"}, "bader_charges_e": {"W24": 3.12, "O94": -1.21, "O136": -1.12, "H137": 0.65}, "gap_eV": {"r²SCAN+rVV10": 2.78, "HSE06-D3(BJ)": 3.76}, "dipole_e_Å": 1.18}], "vibrations_at_its_top": {"method": "r²SCAN+rVV10, harmonic, with imaginary wavenumbers written as negative", "moving_atoms": "C2H8O3W", "zero_point_energy_less_the_reactants_eV": -0.06, "wavenumbers_per_cm": [3863, 3698, 3144, 3112, 3097, 3044, 3033, 1811, 1643, 1499, 1480, 1470, 1410, 1391, 1322, 1225, 1155, 1098, 1012, 884, 793, 713, 587, 554, 447, 380, 323, 295, 286, 273, 254, 241, 200, 170, 158, 138, 117, 111, 85, 72, 37, -1247]}, "positions_Å": {"saddle 1": "O9 2.62 3.42 14.37; O11 4.42 4.61 16.07; W24 3.05 5.10 14.95; O34 4.59 5.79 13.98; W54 0.66 3.19 14.56; O57 2.28 6.03 13.51; O94 1.29 4.66 15.86; H95 1.51 5.75 16.30; C112 3.47 8.06 17.95; C113 3.05 6.63 17.68; O114 2.52 6.48 16.33; H115 2.61 8.73 17.98; H116 4.18 8.41 17.21; H117 3.96 8.08 18.93; H118 3.90 5.96 17.77; H119 2.27 6.30 18.36; O136 1.28 3.83 18.65; H137 1.32 3.90 17.68; H138 1.42 2.90 18.83", "the surface after the step": "O9 2.57 3.42 14.71; O11 4.47 4.57 16.06; W24 3.08 5.22 15.00; O34 4.59 5.78 13.99; W54 0.67 3.22 14.54; O57 2.32 5.97 13.42; O94 1.10 5.03 15.50; O136 2.86 6.62 16.22; H137 0.49 5.79 15.33; H138 3.69 7.07 16.46"}, "notes_on_the_results": {"doubts": ["Another proposed path, which might be lower, came to nothing in DFT. The path has a hump, at which no saddle was found."]}}], "rates": {"about": "Rates are by transition-state theory, from each named method's energies on r²SCAN+rVV10's structures, with a value for each temperature. The spread is the range of the methods' logarithms. rev-vdW-DF2 and optB88-vdW are close kin, so their agreement shows little. Gases are ideal, with their translation, rigid rotation, symmetry number and spin. Calculated vibrations are r²SCAN+rVV10's harmonic ones, of the whole molecule and of the surface's light atoms that it engages. A small imaginary one counts as real, and any under 50 cm⁻¹ is raised to that. Every site is taken to cover 0.2 nm², to match the calculated one, to ignore its neighbours and to trap each molecule that strikes it while it's empty. Desorption follows from that by detailed balance. “At once” marks a constant over kT/h, about 10¹³ s⁻¹, where this theory fails and no spread is given. A reaction's rate is how fast an unreacted site is converted for good, if that were its only reaction. A layer's group that leaves as a molecule counts as lost only once it's in the gas. The rate includes the wait for a molecule, so it can't exceed the collisions, and methods that all reach that limit may still differ on the barrier. Tunnelling, other conformers and a weakly bound molecule's free gliding are left out, so the spread isn't the whole error. These are single steps on an ideal face, and not rates of growth.", "celsius": [150, 250, 350, 450], "gas_pressure_Pa": 10, "log10_collisions_with_a_site_per_second": [4.8, 4.7, 4.7, 4.7], "the_whole_molecule": {"vibrations": "calculated", "entropy_of_adsorption_J_per_mol_K_at_250_C_and_1_bar": -152, "desorption": {"log10_prefactor_per_second_at_250_C": 16.5, "arrhenius_activation_energy_eV_at_250_C": {"r²SCAN+rVV10": 0.51, "rev-vdW-DF2": 0.39, "optB88-vdW": 0.45, "HSE06-D3(BJ)": 0.38, "ωB97M-V": 0.4}, "log10_rate_constant_per_second": {"r²SCAN+rVV10": [10.4, 11.6, 12.3, 12.9], "rev-vdW-DF2": [11.8, 12.7, "at once", "at once"], "optB88-vdW": [11.1, 12.1, 12.8, "at once"], "HSE06-D3(BJ)": [12.0, 12.8, "at once", "at once"], "ωB97M-V": [11.6, 12.6, "at once", "at once"], "spread": [1.6, 1.2, null, null]}}, "log10_share_of_sites_taken_if_it_did_not_react": {"r²SCAN+rVV10": [-5.6, -6.8, -7.7, -8.2], "rev-vdW-DF2": [-7.0, -7.9, -8.6, -9.0], "optB88-vdW": [-6.3, -7.4, -8.1, -8.6], "HSE06-D3(BJ)": [-7.2, -8.1, -8.7, -9.1], "ωB97M-V": [-6.8, -7.8, -8.5, -8.9], "spread": [1.6, 1.3, 1.0, 0.9]}}, "reactions": [{"equation": "C₂H₅O* + H₂O → EtOH + OH*", "vibrations": "calculated", "over_its_transition_state_from_the_bound_molecule": {"log10_prefactor_per_second_at_250_C": 15.1, "arrhenius_activation_energy_eV_at_250_C": {"r²SCAN+rVV10": 1.4, "rev-vdW-DF2": 1.33, "optB88-vdW": 1.37, "HSE06-D3(BJ)": 1.66, "ωB97M-V": 1.48}, "log10_rate_constant_per_second": {"r²SCAN+rVV10": [-1.5, 1.6, 3.8, 5.4], "rev-vdW-DF2": [-0.7, 2.3, 4.4, 5.9], "optB88-vdW": [-1.1, 2.0, 4.1, 5.6], "HSE06-D3(BJ)": [-4.6, -0.8, 1.7, 3.6], "ωB97M-V": [-2.5, 0.9, 3.2, 4.8], "spread": [3.9, 3.1, 2.7, 2.3]}}, "log10_reverse_rate_constant_per_second": {"r²SCAN+rVV10": [8.3, 9.8, 10.9, 11.6], "rev-vdW-DF2": [9.4, 10.7, 11.6, 12.2], "optB88-vdW": [9.2, 10.5, 11.4, 12.1], "HSE06-D3(BJ)": [8.6, 10.1, 11.0, 11.8], "ωB97M-V": [7.7, 9.3, 10.4, 11.2], "spread": [1.7, 1.4, 1.2, 1.0]}, "desorption_of_its_by_product": "at once", "log10_chance_that_a_colliding_molecule_reacts_before_it_leaves": {"r²SCAN+rVV10": [-11.9, -9.9, -8.5, -7.5], "rev-vdW-DF2": [-12.5, -10.4, -8.9, -7.8], "optB88-vdW": [-12.2, -10.1, -8.7, -7.7], "HSE06-D3(BJ)": [-16.6, -13.7, -11.7, -10.2], "ωB97M-V": [-14.1, -11.7, -10.0, -8.8], "spread": [4.7, 3.8, 3.2, 2.7]}, "log10_rate_per_site_per_second": {"r²SCAN+rVV10": [-7.2, -5.2, -3.8, -2.8], "rev-vdW-DF2": [-7.7, -5.6, -4.2, -3.1], "optB88-vdW": [-7.4, -5.4, -4.0, -3.0], "HSE06-D3(BJ)": [-11.8, -9.0, -7.0, -5.5], "ωB97M-V": [-9.3, -6.9, -5.3, -4.1], "spread": [4.6, 3.8, 3.2, 2.7]}}]}, "notes_on_the_results": {"doubts": ["The layer is crowded, in that its weakest molecule gains 0.4 eV less than a lone one in r²SCAN+rVV10. Any one molecule's loss can relieve that, so a fast loss may only thin the layer.", "D3's coefficients for W switch near these structures, by a step of about 0.13 eV for each such atom, so HSE06-D3(BJ)'s values are less sure."]}, "run_times": ["r²SCAN+rVV10 relaxation, with the learned potential PET-MAD choosing the steps, 7 runs (129 to 138 atoms): 144 to 2,671 s each on 16 vCPUs (AMD EPYC, Intel Xeon).", "r²SCAN+rVV10 single point, with a search for lower electronic states, 11 runs (129 to 138 atoms): 113 to 418 s each on 16 vCPUs (AMD EPYC, Intel Xeon).", "r²SCAN+rVV10 relaxation of a molecule in the DFT code, with the learned potential PET-MAD choosing the steps, 2 runs (3 to 9 atoms): 14 to 35 s each on 8 vCPUs (AMD EPYC).", "r²SCAN+rVV10 single point of a molecule in the DFT code, with a search for lower electronic states, 2 runs (3 to 9 atoms): 15 to 32 s each on 8 vCPUs (AMD EPYC).", "search for the step's paths with the learned potential PET-MAD and D3(BJ) (138 atoms): 7,691 s on 32 vCPUs (Intel Xeon).", "r²SCAN+rVV10 search for saddles and their ends in the DFT code, with the learned potential PET-MAD choosing the steps (138 atoms): 21,986 s on 16 vCPUs (Intel Xeon).", "anneals by molecular dynamics, and relaxations with a learned potential, and not DFT (129 atoms): 41 s on one shared H100.", "rev-vdW-DF2 single point, with a search for lower electronic states, 2 runs (129 to 135 atoms): 57 to 146 s each on 16 vCPUs (AMD EPYC, Intel Xeon).", "optB88-vdW single point, with a search for lower electronic states, 2 runs (129 to 135 atoms): 146 to 166 s each on 16 vCPUs (Intel Xeon).", "HSE06-D3(BJ) single point, with a search for lower electronic states, 2 runs (129 to 135 atoms): 450 to 904 s each on 16 vCPUs (AMD EPYC, Intel Xeon).", "ωB97M-V single point, with a search for lower electronic states, 2 runs (129 to 135 atoms): 2,218 to 4,867 s each on 16 vCPUs (Intel Xeon).", "rev-vdW-DF2 single point of a molecule in the DFT code, with a search for lower electronic states, 2 runs (3 to 9 atoms): 9 to 32 s each on 8 vCPUs (AMD EPYC).", "optB88-vdW single point of a molecule in the DFT code, with a search for lower electronic states, 2 runs (3 to 9 atoms): 16 to 30 s each on 8 vCPUs (AMD EPYC).", "HSE06-D3(BJ) single point of a molecule in the DFT code, with a search for lower electronic states, 2 runs (3 to 9 atoms): 10 to 35 s each on 8 vCPUs (AMD EPYC).", "ωB97M-V single point of a molecule in the DFT code, with a search for lower electronic states, 2 runs (3 to 9 atoms): 44 to 75 s each on 8 vCPUs (AMD EPYC).", "rev-vdW-DF2 single points on 5 structures in the DFT code, with a search for lower electronic states (138 atoms): 969 s on 16 vCPUs (Intel Xeon).", "optB88-vdW single points on 5 structures in the DFT code, with a search for lower electronic states (138 atoms): 772 s on 16 vCPUs (Intel Xeon).", "HSE06-D3(BJ) single points on 5 structures in the DFT code, with a search for lower electronic states (138 atoms): 5,409 s on 16 vCPUs (Intel Xeon).", "ωB97M-V single points on 5 structures in the DFT code, with a search for lower electronic states (138 atoms): 18,067 s on 16 vCPUs (Intel Xeon).", "r²SCAN+rVV10 force constants by finite differences in the DFT code, 9 runs (129 to 138 atoms): 192 to 2,902 s each on 16 vCPUs (AMD EPYC, Intel Xeon).", "r²SCAN+rVV10 force constants by finite differences in the DFT code, 2 runs (3 to 9 atoms): 57 to 711 s each on 8 vCPUs (AMD EPYC, Intel Xeon)."]}